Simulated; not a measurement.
{"formula": "GaAlAs2", "space_group": "P-4m2", "property": "a dopant's or impurity's charge states, levels and formation energy", "of": {"defect": "Y on Ga's site"}, "series": ["Guests on Ga's site in GaAlAs2 (P-4m2)", "Y on Ga's site in different crystals"], "results": {"r²SCAN": {"method": {"name": "r²SCAN supercell at one k-point, searched from several starting structures in PBEsol, corrected for its size, and set against HSE06's band edges, with the energies of the states that are stable or nearly so from a larger supercell of 96 atoms at four k-points", "program": "VASP 6.6.1 for the supercells and the alignment of the band edges, and our DFT code for the host's permittivities, gap in HSE06 and competing phases, with our own scripts for the search, the relaxations and the size correction", "known_error": "As it's run here, against 16 measured levels of s and p elements on a site (12 in Si or Ge), this method was 0.09 eV off on average, or 7% of the gap (34% at worst), where guessing mid-gap is 31% off. That passed our mark. It gave no value for 2 more. The tests of the method as it's run here weren't blind: the calculation, and our rules for which values count, were refined after results on those cases had been seen, though nothing was fitted to them. Formation energies were checked only for 8 interstitial 3d metals in Si, and were 0.43 eV (16%) from measured ones on average, and mostly too low.", "formation_energies": "They are VASP's, all shifted by under 0.01 eV, which is our DFT code's difference from it on single points at a charge of 0, each with its own elements. That is because VASP's PAW files here are lighter."}, "values": {"host_band_gap_in_HSE06_eV": 1.85, "stable_charges": [0], "transition_levels": [], "formation_energy_with_fermi_level_at_valence_band_top_eV": {"0": 2.13, "-1": 4.57}, "formation_energy_with_fermi_level_in_mid_gap_eV": 2.13, "growth_for_these_energies": {"favours_the_defect": "most", "chemical_potentials_from_elements_at_0_K_eV": {"Y": -3.64, "Ga": -0.9}, "in_equilibrium_with": ["solid GaAs from the Materials Project", "solid YAs from the Materials Project"]}}, "bader_charges": {"method": "Bader's partition of r²SCAN's density in our DFT code, on VASP's structures and spins, in units of e. They are usually much smaller than formal charges.", "by_the_cell's_charge": {"0": {"guest": 1.8, "atom_that_it_replaces": 0.79, "nearest_neighbours": [{"element": "As", "count": 4, "mean_charge": -1.72, "in_the_perfect_crystal": -1.45}]}}}, "second_code": {"method": "Our DFT code repeated the stable states in r²SCAN as single points on VASP's structures and spins, with its own PAW files and its own energies of the elements. It then searched each for a lower electronic state, with the spin free and the atoms held. The structures, the band edges, any change in a larger supercell and any hydrogen-like estimate are taken from the first calculation, so those aren't checked.", "formation_energy_from_the_elements_in_mid_gap": {"VASP_eV": -0.6, "dft_eV": -0.6, "difference_as_percent": -0.2}, "search_by_charge": {"0": "It found no state more than 0.05 eV lower."}}}, "HSE06": {"method": {"name": "HSE06 supercell at one k-point, with the atoms relaxed from where r²SCAN left them after a search in PBEsol, and corrected for its size, with r²SCAN's changes of energy in a larger supercell of 96 atoms at four k-points", "program": "Our DFT code, after the semilocal runs in VASP 6.6.1, with our own scripts for the search, the relaxations and the size correction", "known_error": "As it's run here, against 18 measured levels of s and p elements on a site (13 in Si or Ge), this method was 0.08 eV off on average, or 9% of the gap (36% at worst), and mostly too high, where guessing mid-gap is 32% off. That passed our mark. The tests of the method as it's run here weren't blind: the calculation, and our rules for which values count, were refined after results on those cases had been seen, though nothing was fitted to them."}, "values": {"host_band_gap_eV": 1.85, "stable_charges": [0], "transition_levels": []}}, "DD-RSH-CAM": {"method": {"name": "DD-RSH-CAM supercell at one k-point, with the atoms relaxed from where r²SCAN left them after a search in PBEsol, and corrected for its size, with r²SCAN's changes of energy in a larger supercell of 96 atoms at four k-points", "program": "Our DFT code, after the semilocal runs in VASP 6.6.1, with our own scripts for the search, the relaxations and the size correction", "known_error": "As it's run here, against 16 measured levels of s and p elements on a site (13 in Si or Ge), this method was 0.10 eV off on average, or 10% of the gap (42% at worst), and mostly too high, where guessing mid-gap is 31% off. That passed our mark. It gave no value for 2 more. The tests of the method as it's run here weren't blind: the calculation, and our rules for which values count, were refined after results on those cases had been seen, though nothing was fitted to them."}, "values": {"host_band_gap_eV": 2.01, "stable_charges": [0], "transition_levels": []}}}, "agreement": "The functionals r²SCAN, HSE06 and DD-RSH-CAM agree that this defect stays neutral, with no donor or acceptor level. These results aren't independent: the hybrids start from r²SCAN's structures and spins, or from each other's, and try no other charge, and r²SCAN takes HSE06's band edges.", "formation_energy_from_the_elements_in_mid_gap": {"about": "The guest comes from its element at 0 K, and any atom that it replaces returns to its own, so no compound limits their chemical potentials. The Fermi level is in the middle of HSE06's gap, and each method has its own lowest charge there. The elements have r²SCAN's structures and magnetic orders in each method, but for weak moments and moves worth under 0.05 eV, and any change that r²SCAN found in a larger supercell is added in each. Unless it's noted otherwise, the r²SCAN and rev-vdW-DF2 values are VASP's, shifted by our DFT code's difference from it on single points in r²SCAN. The HSE06 value comes from the same code and supercells as its levels, with no dispersion forces. The rev-vdW-DF2 value comes from single points in VASP on r²SCAN's structures and spins, at each charge within 0.5 eV of the lowest in r²SCAN. HSE06's and rev-vdW-DF2's formation energies haven't been checked against measurements. HSE06's value rests on elemental Y, and a hybrid is poorly suited to a metal with partly filled d bands.", "r²SCAN": {"program": "VASP, shifted towards our DFT code", "charge": 0, "energy_eV": -0.6}, "HSE06": {"program": "our DFT code", "charge": 0, "energy_eV": -0.5, "by_charge_with_fermi_level_at_valence_band_top_eV": {"0": -0.5}}, "rev-vdW-DF2": {"program": "VASP, shifted towards our DFT code", "charge": 0, "energy_eV": -0.28}, "agreement": {"on_the_sign": "they agree", "spread_eV": 0.32, "spread_as_percent_of_the_mean_size": 70}}, "explaining_quantities": {"about": "These are for the first supercell, and the charges that came out stable, except those whose energy is only an estimate. Each functional relaxes from the last one's structure, and stops once it's predicted to gain under 8 meV more (16 in r²SCAN, after its first step), so distances may be a few hundredths of an Å off its own minimum, or still the last one's. One k-point can split bonds that should be equal, by as much as 6% for a soft centre in a narrow gap, and so a splitting of that size doesn't show a real distortion. A guest's move off its site may be false too. Orbitals are Kohn–Sham ones at the supercell's one k-point, which misses the band edges, and count from that functional's own valence-band top with no correction for the cell's charge, so they aren't transition levels. The nearest atoms needn't all be bonded.", "host_band_edges_on_r²SCAN's_structure_with_the_mean_potentials_aligned": {"r²SCAN": {"valence_band_top_eV": 0.0, "conduction_band_bottom_eV": 1.45}, "HSE06": {"valence_band_top_eV": -0.2, "conduction_band_bottom_eV": 1.65}}, "host_static_permittivity_in_r²SCAN_principal_values": [11.8, 11.8, 11.8], "r²SCAN": {"moments_and_shares": "within VASP's atomic spheres", "nearest_atoms_of_the_replaced_atom_Å": {"As": [2.46, 2.46, 2.46, 2.46]}, "by_charge": {"0": {"no_atom_moved_in_this_functional": true, "nearest_atoms_Å": {"As": [2.7, 2.7, 2.71, 2.71]}, "guest_off_its_site_Å": 0.06, "largest_move_of_a_host_atom_Å": 0.29, "the_cell's_moment_μB": 0, "highest_filled_orbital": {"eV": -0.19, "percent_on_the_guest": 6}, "lowest_empty_orbital": {"eV": 1.98, "percent_on_the_guest": 25}}}}, "HSE06": {"moments_and_shares": "Hirshfeld's and Voronoi's, in our DFT code", "nearest_atoms_of_the_replaced_atom_Å": {"As": [2.46, 2.46, 2.46, 2.46]}, "by_charge": {"0": {"nearest_atoms_Å": {"As": [2.72, 2.72, 2.74, 2.74]}, "guest_off_its_site_Å": 0.05, "largest_move_of_a_host_atom_Å": 0.3, "the_cell's_moment_μB": 0, "highest_filled_orbital": {"eV": -0.23, "percent_on_the_guest": 3}, "lowest_empty_orbital": {"eV": 2.33, "percent_on_the_guest": 11}}}}, "DD-RSH-CAM": {"moments_and_shares": "Hirshfeld's and Voronoi's, in our DFT code", "nearest_atoms_of_the_replaced_atom_Å": {"As": [2.46, 2.46, 2.47, 2.47]}, "by_charge": {"0": {"no_atom_moved_in_this_functional": true, "nearest_atoms_Å": {"As": [2.71, 2.71, 2.72, 2.72]}, "guest_off_its_site_Å": 0.06, "largest_move_of_a_host_atom_Å": 0.29, "the_cell's_moment_μB": 0, "highest_filled_orbital": {"eV": -0.22, "percent_on_the_guest": 3}, "lowest_empty_orbital": {"eV": 2.4, "percent_on_the_guest": 11}}}}}, "structure": {"host": {"relaxed_in": "r²SCAN", "relaxed_by": "our DFT code", "cell": {"a": 4.014, "c": 5.669}, "sites": [["Ga", "1a", 0, 0, 0], ["Al", "1c", 0.5, 0.5, 0.5], ["As", "2g", 0, 0.5, 0.2507]], "starting_structure": "an ordered model of a disordered alloy, made by putting other elements into a structure from the Materials Project or the Crystallography Open Database and relaxing it with the learned potential PET-OMat"}, "defect_in_r²SCAN": {"supercell_vectors_Å": [[-4.014, -8.028, -5.669], [4.014, -8.028, 5.669], [-8.028, 4.014, 5.669]], "the_16_nearest_atoms_from_the_guest_by_charge_Å": {"0": [["As", 0.01, 2.21, 1.55], ["As", 0.0, -2.22, 1.54], ["As", -2.18, -0.03, -1.62], ["As", 2.18, -0.02, -1.61], ["Ga", -0.01, 4.02, -0.07], ["Al", -2.04, 2.03, 2.84], ["Ga", 4.05, 0.0, -0.02], ["Ga", 0.02, -4.05, -0.05], ["Al", 2.04, -2.06, 2.84], ["Al", 2.04, 2.06, 2.84], ["Ga", -4.06, -0.04, -0.08], ["Al", -2.04, -2.07, 2.84], ["Al", -2.05, 2.0, -2.94], ["Al", 2.04, 2.01, -2.94], ["Al", 2.04, -2.05, -2.93], ["Al", -2.05, -2.05, -2.94]]}}}, "notes": {"on all the methods": ["Charges from +2 to −2 were calculated, in a supercell of 48 atoms whose images lie 10.6 Å apart. There, at one mean-value k-point, away from Γ, VASP relaxed 19 defect structures with PBEsol, and then, with r²SCAN, the best at each charge that the defect held. A relaxation stops, often at its first step in the second functional, once it is predicted to gain under 4 meV more in the first or 8 meV in the second (16 after its first step), and that gain is counted. One that runs out of steps may have up to 50 meV left. The size correction (after Kumagai and Oba) uses a static permittivity of 11.8. Of the structures in PBEsol, 4 began from random distortions, at a charge of 0. Where PBEsol left other forms near the best there, the lowest few were relaxed in r²SCAN too. That stage found no clearly lower state that is counted.", "An electron that might trap itself beside it wasn't sought.", "Only the nearest neighbours are listed, so longer bonds may be left out.", "Every value leaves out spin–orbit coupling, which in r²SCAN narrows the host's gap by 0.10 eV (7%).", "The host was relaxed with its symmetry kept. On a coarser k-mesh that both codes took, VASP's gap with the supercell's PAW files differs from our DFT code's in HSE06 by −0.003 eV (−0.2%), and in DD-RSH-CAM by −0.003 eV (−0.2%).", "DD-RSH-CAM's share of exact exchange comes from the electronic permittivity in r²SCAN, and wasn't made self-consistent. Fitted to the screening in the random-phase approximation on r²SCAN's bands, its inverse range is 1.20 Å⁻¹.", "The search can still miss a lower structure. In 91 settled defects of a random sample, twelve further random starting structures at each charge that they held lowered the least energy at some Fermi level by over 0.1 eV in 11, in r²SCAN's first supercell. The median of those falls was 0.4 eV (17% of the gap), and the largest 1.9 eV. Counting unstable charges too, 27 of 424 states fell by over 0.1 eV. This record's values include no such further random structures.", "To scale any error here, 0.1 eV is 5.4% of this crystal's gap in HSE06. The tests and other runs of ours that the methods' notes cite mostly used earlier builds of the programs."], "on r²SCAN": ["Aligned by the mean electrostatic potential, HSE06's valence-band top lies 0.20 eV below r²SCAN's, and its conduction-band bottom 0.19 eV above r²SCAN's, whose gap is 1.45 eV with the supercell's settings. Unless it is said below, a deep level stays put while those edges move, so its depth changes by that edge's shift.", "With r²SCAN, VASP also relaxed the states that are stable or nearly so in a larger supercell, of 96 atoms whose images lie 13.9 Å apart, and corrected them likewise. That changed their energies by +0.06 eV at 0. In that cell they and the perfect crystal were last relaxed with four k-points in place of one, which by itself changed their energies by up to 0.03 eV. The results include those changes, while the structures are the first cell's. Any other charge takes the change of the nearest one that was repeated. Counting from the valence-band top, the first cell alone gave no level in the gap.", "The defect is neutral at every Fermi level, with no level in the gap.", "At a charge of 0, it has 4 As at 2.71 Å, where Ga had 4 As at 2.46 Å.", "These energies put the crystal 4 meV per atom above its competing phases of other formulas, which is within the functional's error, so it is taken as level with them, which narrows the chemical potentials' range or fixes them.", "With the Fermi level at the valence-band top, the formation energy is 7.25 eV at a charge of −2. By these runs that charge is never stable, and in a larger cell the defect may not keep it.", "At a charge of −1, where it isn't stable, the last carriers may be the band's own, which only so small a cell holds near the defect.", "The chemical potentials rest on energies at 0 K in r²SCAN, by our DFT code, of the elements, the host and any competing phases, each relaxed within its symmetry and searched for lower magnetic states in small cells. Those phases were picked from lists of known and predicted crystals by earlier calculations and learned potentials' estimates, so one may have been missed. Unmeasured cells that seem to be only the host with a little of the guest weren't counted.", "The formation energy depends only on the difference between the two chemical potentials, and other pairs may give the same."], "on HSE06": ["Our DFT code then relaxed the perfect cell and three of the defect's structures in HSE06, on the same lattice. The perfect cell's atoms hardly moved. The valence-band top and the gap of 1.85 eV are HSE06's by our DFT code for the crystal's own cell, whose atoms were relaxed likewise, but on a k-mesh and with its symmetry kept. That hardly changed the gap.", "At each structure's end our DFT code searched for a lower electronic state, with the net spin free. The atoms were held in that search, so it can miss a state that is lower only once they have moved. For the states that count it found none more than 0.03 eV lower.", "With r²SCAN, VASP also relaxed the states that are stable or nearly so in a larger supercell, of 96 atoms whose images lie 13.9 Å apart, and corrected them likewise. That changed their energies by +0.06 eV at 0. In that cell they and the perfect crystal were last relaxed with four k-points in place of one, which by itself changed their energies by up to 0.03 eV. HSE06 wasn't run in that cell, and its energies at those charges are given the same changes. Any other charge takes the change of the nearest one that was repeated.", "The defect is neutral at every Fermi level, with no level found in the gap. No positive state was found to be stable in the gap. No negative state was found to be stable in the gap (though the crossing (0/−1) lies only 0.44 eV inside the conduction band).", "Counting from the valence-band top, the study from r²SCAN's energies, in the same gap, has no level in the gap.", "At a charge of 0, it has 4 As at 2.73 Å, where Ga had 4 As at 2.46 Å.", "The defect's own relaxation in HSE06 gained 0.00 eV at 0, 0.01 eV at −1 and 0.00 eV at −2."], "on DD-RSH-CAM": ["Our DFT code then relaxed the perfect cell and three of the defect's structures in DD-RSH-CAM, on the same lattice. The perfect cell's atoms moved by up to 0.01 Å, which gained 0.01 eV, and the defect's structures were given the same moves beforehand. The valence-band top and the gap of 2.01 eV are DD-RSH-CAM's by our DFT code for the crystal's own cell, whose atoms were relaxed likewise, but on a k-mesh and with its symmetry kept. That narrowed the gap by 0.01 eV. DD-RSH-CAM's share of exact exchange falls from 100% at short range to 10% at long range, which is the inverse of the crystal's electronic permittivity, and is half way between at 0.4 Å.", "At each structure's end our DFT code searched for a lower electronic state, with the net spin free. The atoms were held in that search, so it can miss a state that is lower only once they have moved. For the states that count it found none more than 0.03 eV lower.", "With r²SCAN, VASP also relaxed the states that are stable or nearly so in a larger supercell, of 96 atoms whose images lie 13.9 Å apart, and corrected them likewise. That changed their energies by +0.06 eV at 0. In that cell they and the perfect crystal were last relaxed with four k-points in place of one, which by itself changed their energies by up to 0.03 eV. DD-RSH-CAM wasn't run in that cell, and its energies at those charges are given the same changes. Any other charge takes the change of the nearest one that was repeated.", "The defect is neutral at every Fermi level, with no level found in the gap. No positive state was found to be stable in the gap. No negative state was found to be stable in the gap (though the crossing (0/−1) lies only 0.27 eV inside the conduction band).", "Counting from the valence-band top, the study from r²SCAN's energies, in HSE06's gap of 1.8 eV, has no level in the gap.", "At a charge of 0, it has 4 As at 2.71 Å, where Ga had 4 As at 2.46 Å.", "The defect's own relaxation in DD-RSH-CAM gained 0.00 eV at 0, 0.00 eV at −1 and 0.01 eV at −2."]}, "run_times": ["HSE06 single point, with a search for lower states, in our DFT code (48 atoms): 100 s on 8 vCPUs (AMD EPYC).", "HSE06 relaxation, with a search for lower states, in our DFT code, 4 runs (48 atoms): 65 to 283 s each on 8 vCPUs (AMD EPYC, Intel Xeon).", "HSE06 band edges of the host in our DFT code (4 atoms): 5 s on 16 vCPUs (AMD EPYC).", "HSE06 relaxation of the host's own cell in our DFT code (4 atoms): 9 s on 8 vCPUs (AMD EPYC).", "HSE06 band edges of the host in our DFT code (4 atoms): 15 s on 8 vCPUs (Intel Xeon).", "DD-RSH-CAM single point, with a search for lower states, in our DFT code (48 atoms): 183 s on 8 vCPUs (AMD EPYC).", "DD-RSH-CAM relaxation, with a search for lower states, in our DFT code, 4 runs (48 atoms): 120 to 384 s each on 8 vCPUs (AMD EPYC).", "DD-RSH-CAM band edges of the host in our DFT code (4 atoms): 6 s on 16 vCPUs (AMD EPYC).", "DD-RSH-CAM relaxation of the host's own cell in our DFT code (4 atoms): 11 s on 8 vCPUs (AMD EPYC).", "DD-RSH-CAM band edges of the host in our DFT code (4 atoms): 22 s on 8 vCPUs (Intel Xeon).", "HSE06 single point of a reference in our DFT code, 2 runs (2 to 4 atoms): 20 to 23 s each on 8 vCPUs (AMD EPYC).", "r²SCAN single point, with a search for lower states, in our DFT code, 2 runs (48 atoms): 27 to 46 s each on 8 vCPUs (AMD EPYC).", "r²SCAN single point of a reference in our DFT code, 2 runs (2 to 4 atoms): 4 to 26 s each on 8 vCPUs (AMD EPYC, Intel Xeon)."]}